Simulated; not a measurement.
{"formula": "Cs3Sb", "space_group": "Fm-3m", "property": "spin–orbit splittings at the band edges", "method": {"name": "r²SCAN with spin–orbit coupling", "program": "dft", "known_error": "In our tests on 11 semiconductors with no atom heavier than tellurium, r²SCAN's split-off energies were typically 5% under the measured ones (in Carrier and Wei, arXiv:cond-mat/0403409), while its gaps are usually too narrow, and its spin splittings have had only one test against measurement (Sakano et al., arXiv:1205.3005)."}, "notes": ["The bands, and so the gap, were made self-consistent with spin–orbit coupling, with no atom moved.", "The crystal has an inversion, which with time reversal keeps every level twofold, so no band's spins are split.", "The remaining notes are on the crystal's structure and ground state.", "The gap in r²SCAN+rVV10 is typically 20 to 30% too narrow, by our tests.", "With spin–orbit coupling a gap in r²SCAN+rVV10 is usually too narrow, so it needn't be nearer the real one than the gap without."], "structure": {"cell": {"a": 9.084}, "sites": [["Cs", "4a", 0, 0, 0], ["Cs", "8c", 0.25, 0.25, 0.25], ["Sb", "4b", 0.5, 0.5, 0.5]], "relaxed_in": "r²SCAN+rVV10", "starting_structure": "a calculated one from the Materials Project"}, "values": {"r²SCAN_gap_without_the_coupling_eV": 1.36, "r²SCAN_gap_with_the_coupling_eV": 1.25, "valence_top_at": "X", "conduction_bottom_at": "Γ", "valence_spin_splitting_meV": 0, "valence_spin_splitting_coefficient_α_eV_Å": 0, "conduction_spin_splitting_meV": 0, "conduction_spin_splitting_coefficient_α_eV_Å": 0}, "measured": ["Measured: band gap 1.6 eV (DO3)."], "ground_state": {"method": "r²SCAN+rVV10", "program": "dft", "energy_above_hull_meV_per_atom": 5, "magnetic_order": "none"}, "notes_on_the_results": {"notes": ["Without the coupling, neither edge is a threefold level that lies clear of the other bands, so no split-off energy is given.", "The remaining notes are on the crystal's structure and ground state.", "The crystal lies 5 meV per atom above another structure of this formula, one from our own calculations in space group Pmmn."]}, "run_times": {"this_property": ["r²SCAN single point, 2 runs (4 atoms): 5 s (4×4×4 k-mesh) and 6 s (6×6×6 k-mesh) on 4 vCPUs (AMD EPYC).", "r²SCAN single point with band energies, 2 runs (4 atoms, 4×4×4 k-mesh): 5 s (bands at 12 k-points) and 6 s (bands at 32 k-points) on 4 vCPUs (AMD EPYC).", "r²SCAN+SOC single point with band energies (4 atoms, 4×4×4 k-mesh, with a search for the band edges over many further k-points): 5 s on 16 vCPUs (AMD EPYC).", "Together these used 2.8 vCPU-minutes."]}}